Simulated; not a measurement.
{"material": "amorphous Al₇₇Ge₁₃B₁₀ oxide", "family": "silicate glasses and oxynitrides", "design": {"base": "Al", "second": "B", "second_percent": 10, "third": "Ge", "third_percent": 13, "fourth": null, "fourth_percent": 0, "nitrogen": 0}, "nominal_atomic_percent": {"Al": 30.02, "B": 3.9, "Ge": 5.07, "O": 61.01}, "method": "One cell of this glass, which learned potentials quenched from the melt and DFT then relaxed. One cell's values scatter about the glass's. Springs kept the hot anions from pairing. So fast a quench leaves more disorder than a real glass has, and the composition may really crystallise or unmix. VASP then calculated the cells in r²SCAN+rVV10 at one k-point, without spin. A cell counts as relaxed if no force is over 0.15 eV/Å. A learned potential proposes how the ions follow a strain or a field, and directions in which it slides are pinned. That can leave one cell's modulus a fifth too high. The moduli are Voigt's averages, an upper bound. Neighbours are counted within 1.32 times the cation's usual distance to its three nearest anions, and their means are over the cations. The mean bond length averages each kind of bond's median. The formation energy is from the elements' crystals and molecules, whose runs had their own cutoff and k-meshes, with no correction. The electrons' responses are plain r²SCAN's. The spectrum is of independent electrons on a finer mesh, with the empty bands raised by HSE06's shift. Tauc's line is fitted where α is 30,000 to 200,000 per cm, and no gap is given where it ends well below the cells' lowest transitions. The index is at 633 nm, from ε∞ in a finite field, with that spectrum's dispersion.", "check_against_measurements": {"summary": "Against measurements on dense films and bulk glasses of oxides and oxynitrides, this method's mean error, and its root-mean-square error in a change, were: density 1% low and 5% (45 cases); Young's modulus 18% low and 21% (29 cases); index 1% high and 3% (34 cases); dielectric constant κ 3% low and 37% (76 cases); Tauc gap 13% low and 23% (31 cases, and 1 with no value). Over amorphous materials of all sorts, they were 1% high and 2% for 50 bond lengths, and 1% high and 13% for 53 coordination numbers. No formation energy or thermal conductivity was compared.", "properties": {"density": {"bar": "met", "least_change_taken_as_resolved": "12%"}, "Young's modulus": {"bar": "missed, with an error in a change of 21% (23% among films), against a bar of 11% and 64% for predicting no change", "least_change_taken_as_resolved": "26%"}, "refractive index": {"bar": "missed, with an error in a change of 4.1% among films, against a bar of 3.5% and 19% for predicting no change", "least_change_taken_as_resolved": "7%"}, "dielectric constant κ": {"bar": "missed, with an error in a change of 37% (45% among films), against a bar of 15% and 90% for predicting no change", "least_change_taken_as_resolved": "57%"}, "Tauc gap": {"bar": "missed, with an error in a change of 23%, against a bar of 9% and 39% for predicting no change", "least_change_taken_as_resolved": "26%"}, "mean bond length": {"bar": "missed, with an error in a change of 2.7% among films, against a bar of 2% and 22% for predicting no change", "least_change_taken_as_resolved": "4%"}, "mean coordination number": {"bar": "missed, with an error in a change of 13% (15% among films), against a bar of 10% and 69% for predicting no change", "least_change_taken_as_resolved": "17%"}}}, "atoms_in_the_cell": {"Al": 30, "B": 4, "Ge": 5, "O": 61}, "density_g_per_cm3": 3.476, "youngs_modulus_gpa": 162.164, "mean_coordination": 4.667, "mean_bond_length_angstrom": 1.795, "formation_energy_ev_per_atom": -2.938, "static_dielectric_constant": 8.551, "refractive_index": 1.707, "tauc_gap_ev": 5.118, "bulk_modulus_gpa": 129.59, "shear_modulus_gpa": 62.784, "electronic_dielectric_constant": 2.869, "hse06_gap_between_levels_at_gamma_ev": 4.584, "failures": [], "structure_from_the_learned_potential": {"cubic_cell_side_angstrom": 10.156, "positions_angstrom": {"Al": [[0.541, 5.135, 3.349], [9.833, 5.04, 6.303], [4.348, 6.442, 1.159], [5.165, 3.708, 3.539], [0.828, 2.32, 4.685], [2.368, 1.403, 9.858], [6.47, 4.526, 1.132], [4.563, 2.84, 9.196], [7.923, 0.359, 1.15], [7.215, 4.442, 8.538], [3.375, 5.746, 4.735], [3.34, 9.078, 1.303], [6.226, 0.31, 8.546], [5.775, 9.92, 2.652], [2.069, 7.308, 6.747], [3.567, 1.295, 3.729], [5.304, 4.791, 6.693], [1.68, 6.373, 9.939], [0.158, 8.349, 1.249], [6.399, 7.545, 7.725], [9.92, 7.746, 5.263], [7.272, 7.385, 1.644], [2.103, 7.424, 3.043], [8.593, 0.435, 5.899], [6.972, 8.057, 4.761], [2.553, 3.889, 7.198], [7.953, 2.304, 3.132], [0.652, 0.559, 2.516], [3.596, 8.562, 8.747], [4.298, 8.687, 5.405]], "B": [[8.306, 5.915, 3.858], [9.031, 5.893, 0.153], [10.086, 4.286, 8.613], [0.724, 10.049, 6.551]], "Ge": [[10.097, 2.795, 0.959], [6.235, 1.922, 5.999], [3.099, 1.178, 6.696], [2.963, 4.012, 1.709], [9.008, 9.061, 8.736]], "O": [[9.747, 2.011, 3.237], [9.354, 9.71, 1.951], [8.074, 7.728, 8.169], [7.405, 6.934, 3.4], [5.419, 1.363, 9.595], [0.378, 4.1, 4.881], [2.976, 9.928, 9.878], [1.024, 8.86, 5.826], [4.002, 7.801, 0.106], [4.95, 4.92, 4.9], [7.149, 0.64, 6.978], [4.198, 4.051, 7.827], [8.946, 5.149, 2.964], [4.127, 0.225, 2.341], [8.46, 2.228, 1.15], [8.056, 4.944, 0.088], [2.38, 5.412, 3.3], [8.853, 7.06, 0.896], [3.533, 3.021, 3.125], [8.506, 5.976, 5.212], [2.172, 7.269, 8.553], [5.994, 3.843, 9.732], [6.136, 6.308, 0.977], [9.576, 9.9, 7.323], [6.952, 0.997, 2.519], [2.992, 5.347, 0.426], [2.826, 5.537, 6.359], [0.032, 5.614, 9.583], [3.77, 7.604, 2.393], [4.849, 1.296, 7.066], [7.767, 1.8, 4.938], [1.648, 9.158, 2.206], [3.332, 2.751, 0.48], [8.86, 4.457, 7.799], [6.734, 8.996, 1.49], [7.855, 0.041, 9.522], [3.548, 0.185, 5.178], [1.246, 6.956, 1.374], [6.549, 3.49, 6.834], [5.692, 9.109, 4.179], [0.209, 8.802, 9.725], [8.485, 8.886, 5.118], [1.767, 0.278, 7.404], [5.213, 2.156, 4.524], [1.813, 1.281, 3.612], [0.069, 3.164, 9.424], [1.01, 1.367, 0.893], [5.87, 7.628, 6.033], [4.69, 4.779, 2.038], [3.068, 7.49, 4.728], [6.253, 5.793, 7.824], [0.989, 3.977, 1.87], [2.834, 2.217, 8.348], [6.787, 3.681, 2.739], [3.524, 8.413, 6.98], [2.404, 2.636, 5.852], [0.134, 0.995, 5.663], [0.463, 7.024, 3.783], [0.382, 6.635, 6.491], [0.926, 4.368, 7.619], [5.507, 8.857, 8.482]]}}, "structure_relaxed_by_dft": {"cubic_cell_side_angstrom": 10.155, "positions_angstrom": {"Al": [[0.543, 5.132, 3.351], [9.834, 5.033, 6.314], [4.349, 6.442, 1.15], [5.161, 3.71, 3.537], [0.83, 2.322, 4.682], [2.355, 1.411, 9.848], [6.468, 4.525, 1.134], [4.565, 2.844, 9.2], [7.911, 0.365, 1.144], [7.216, 4.436, 8.54], [3.376, 5.75, 4.741], [3.338, 9.077, 1.298], [6.222, 0.313, 8.538], [5.772, 9.922, 2.65], [2.065, 7.315, 6.747], [3.566, 1.302, 3.732], [5.315, 4.786, 6.691], [1.68, 6.381, 9.933], [0.15, 8.342, 1.254], [6.401, 7.539, 7.728], [9.913, 7.734, 5.267], [7.264, 7.39, 1.639], [2.1, 7.419, 3.041], [8.593, 0.433, 5.893], [6.967, 8.049, 4.761], [2.559, 3.888, 7.197], [7.95, 2.309, 3.126], [0.654, 0.554, 2.516], [3.598, 8.566, 8.742], [4.296, 8.691, 5.398]], "B": [[8.302, 5.907, 3.852], [9.029, 5.893, 0.154], [10.097, 4.282, 8.627], [0.72, 10.047, 6.551]], "Ge": [[10.093, 2.789, 0.989], [6.24, 1.913, 5.992], [3.103, 1.175, 6.698], [2.957, 4.019, 1.709], [9.012, 9.059, 8.739]], "O": [[9.749, 2.031, 3.214], [9.351, 9.711, 1.947], [8.076, 7.719, 8.172], [7.403, 6.936, 3.393], [5.43, 1.372, 9.595], [0.373, 4.098, 4.887], [2.974, 9.934, 9.874], [1.02, 8.849, 5.836], [4.003, 7.804, 0.103], [4.948, 4.918, 4.905], [7.149, 0.624, 6.972], [4.204, 4.052, 7.823], [8.948, 5.14, 2.96], [4.124, 0.226, 2.34], [8.445, 2.225, 1.146], [8.055, 4.94, 0.09], [2.379, 5.416, 3.308], [8.848, 7.064, 0.899], [3.531, 3.017, 3.118], [8.512, 5.978, 5.21], [2.174, 7.275, 8.55], [5.985, 3.852, 9.732], [6.135, 6.308, 0.972], [9.569, 9.907, 7.324], [6.953, 0.996, 2.53], [2.989, 5.357, 0.424], [2.822, 5.545, 6.362], [0.035, 5.614, 9.584], [3.764, 7.6, 2.389], [4.859, 1.283, 7.063], [7.774, 1.8, 4.931], [1.646, 9.151, 2.208], [3.315, 2.763, 0.467], [8.863, 4.448, 7.805], [6.726, 9.003, 1.48], [7.854, 0.044, 9.518], [3.552, 0.189, 5.173], [1.241, 6.949, 1.376], [6.554, 3.483, 6.835], [5.69, 9.104, 4.175], [0.218, 8.786, 9.726], [8.481, 8.878, 5.119], [1.758, 0.287, 7.408], [5.208, 2.159, 4.522], [1.813, 1.279, 3.61], [0.094, 3.161, 9.448], [1.012, 1.359, 0.9], [5.864, 7.629, 6.036], [4.689, 4.778, 2.036], [3.066, 7.494, 4.725], [6.258, 5.79, 7.822], [0.999, 3.978, 1.886], [2.842, 2.218, 8.338], [6.784, 3.68, 2.741], [3.523, 8.424, 6.975], [2.402, 2.638, 5.846], [0.133, 0.991, 5.647], [0.461, 7.024, 3.781], [0.382, 6.629, 6.495], [0.939, 4.367, 7.63], [5.511, 8.855, 8.479]]}}, "run_times": ["melt and quench on the learned potential PET-MAD-S 1.6 (with VASP's single points, to correct its pressure), 6 runs (100 atoms): 6,679 to 8,645 s each on 4 vCPUs (AMD EPYC).", "r²SCAN+rVV10 relaxation in VASP, 6 runs (100 atoms): 539 to 901 s each on 16 vCPUs (AMD EPYC).", "r²SCAN response to a field in VASP, 4 runs (100 atoms): 999 to 1,650 s each on 16 vCPUs (AMD EPYC, Intel Xeon).", "r²SCAN+rVV10 force constants in VASP, 4 runs (100 atoms): 632 to 1,052 s each on 16 vCPUs (AMD EPYC, Intel Xeon).", "r²SCAN+rVV10 elastic constants in VASP, 6 runs (100 atoms): 1,054 to 1,746 s each on 16 vCPUs (AMD EPYC, Intel Xeon).", "HSE06 levels in VASP, 4 runs (100 atoms): 92 to 203 s each on 16 vCPUs (AMD EPYC, Intel Xeon).", "r²SCAN optical spectrum in VASP, 4 runs (100 atoms): 380 to 734 s each on 16 vCPUs (AMD EPYC, Intel Xeon)."]}